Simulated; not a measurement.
{"formula": "LaIrSn2", "space_group": "Cmcm", "property": "orbital make-up of the electronic states", "method": {"name": "r²SCAN, with Löwdin's projections of the states", "program": "our DFT code", "known_error": "In our tests on 61 crystals, our DFT code and VASP agreed within 0.05 eV on a centre and 1 point on a share nine times in ten, but another choice of orbitals often changes a share by 10 to 60% of itself, and typically moves a centre by 0.1 eV, or by 0.3 for an early metal's d and 0.7 for a metal's p."}, "notes": ["Our DFT code projects the states on free atoms' orbitals, made orthogonal by Löwdin's method, and our own script averages over energy, so counts and shares are approximate.", "A shell's centre is the mean energy of the middle 80% of its filled states, over all its element's atoms, and its marks are the means around their 10% and 90% points. Its count includes its share of the bonds, so a formally empty shell has one too.", "Energies are from the Fermi level, and states are counted down to −12 eV, or −17 for La 5d, Sn 5s and Sn 5p. A shell may have gaps between its marks, so its centre is a mean and needn't be a level. Weight in a distant band can pull a mark far out, and the centre too.", "Densities of states are of both spins, and are converged to about 5%, except beside narrow peaks and in dips. Those at the Fermi level are averaged over about 0.1 eV, so beside a steep edge they take in its tail.", "The rest of the states lies in shells that aren't named, such as most elements' outer s, or in no orbital, as between the atoms. Most metals' empty p shells aren't projected on, so their neighbours' counts and shares take in part of that weight.", "The d shell of La is wide enough to take in part of the neighbours' states, so its weight in the filled states and at the Fermi level can be too high.", "The f shell of La is empty in the free atom, so its count is mixed in from other states, and its weight in the filled states and at the Fermi level depends much on the projection.", "These states are calculated without spin–orbit coupling, which would split Ir 5d and Sn 5p."], "structure": {"cell": {"a": 4.564, "b": 19.001, "c": 4.627}, "sites": [["La", "4c", 0, 0.1139, 0.25], ["Ir", "4c", 0, 0.322, 0.25], ["Sn", "4c", 0, 0.4566, 0.25], ["Sn", "4c", 0, 0.749, 0.25]], "relaxed_in": "r²SCAN", "starting_structure": "a calculated one from the Alexandria database"}, "values": {"filled_shells": {"La 5d": {"electrons_per_atom": 2.1, "centre_eV": -2.28, "lower_mark_eV": -7.0, "upper_mark_eV": -0.3}, "La 4f": {"electrons_per_atom": 0.2, "centre_eV": -1.57, "lower_mark_eV": -4.5, "upper_mark_eV": -0.2}, "Ir 5d": {"electrons_per_atom": 8.2, "centre_eV": -2.58, "lower_mark_eV": -4.4, "upper_mark_eV": -1.1}, "Sn 5s": {"electrons_per_atom": 1.3, "centre_eV": -7.87, "lower_mark_eV": -9.7, "upper_mark_eV": -3.6}, "Sn 5p": {"electrons_per_atom": 2.7, "centre_eV": -3.06, "lower_mark_eV": -6.6, "upper_mark_eV": -0.7}}, "states_at_the_fermi_level_per_eV_per_atom": 0.44, "mean_states_per_eV_per_atom_in_ranges_from_the_fermi_level": {"−1.5 to 0 eV": 0.67, "−0.3 to 0 eV": 0.5, "0 to 0.3 eV": 0.43, "0 to 1.5 eV": 0.4}, "shares_at_the_fermi_level_percent": {"La 5d": 30, "Sn 5p": 29, "Ir 5d": 24, "Sn 5s": 5, "La 4f": 5, "the rest": 7}, "states_at_the_fermi_level_per_eV_per_atom_of_its_element": {"La 5d": 0.53, "La 4f": 0.089, "Ir 5d": 0.42, "Sn 5s": 0.044, "Sn 5p": 0.26}}, "ground_state": {"method": "r²SCAN", "program": "our DFT code", "energy_above_hull_meV_per_atom": 13, "magnetic_order": "none"}, "notes_on_the_results": {"notes": ["Within 1.5 eV of the Fermi level the density of states, per eV and atom and averaged over about 0.1 eV, is highest (0.87) at −1.40 eV. Within 1.5 eV of the Fermi level it is lowest (0.32) at +1.00 eV.", "The remaining notes are on the crystal's structure and ground state.", "The crystal lies 13 meV per atom above another structure of this formula, one built by analogy with a form of LaRhSn₂, in space group Cmcm too but with its atoms arranged differently."]}, "run_times": {"this_property": ["Our DFT code, r²SCAN single point with density of states (8 atoms, 8×8×8 k-mesh, 3,150-point k-mesh for the density of states): 67 s on 16 vCPUs (Intel Xeon)."]}}